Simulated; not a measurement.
{"formula": "Ca2MgScS4", "space_group": "P2/m", "property": "electric field gradients and quadrupole couplings", "method": {"name": "r²SCAN", "program": "dft", "known_error": "In our tests on 74 crystals, 83 quadrupole couplings of various elements lay typically 10% from the measured ones, and within 25% four times in five, though small ones can be far off."}, "notes": ["The gradients are for atoms at rest. Vzz is the tensor's principal value of largest size. A coupling is the size of eQVzz/h, for the isotope's tabulated quadrupole moment Q (Stone, IAEA, INDC(NDS)-0833, 2021). A site's number counts its element's sites in the structure's order."], "caution": "Some of these results are doubtful; see the notes after them.", "structure": {"cell": {"a": 6.668, "b": 3.822, "c": 6.687, "beta": 109.42}, "sites": [["Ca", "1a", 0, 0, 0], ["Ca", "1e", 0.5, 0.5, 0], ["Mg", "1f", 0, 0.5, 0.5], ["Sc", "1g", 0.5, 0, 0.5], ["S", "2m", 0.242, 0, 0.7271], ["S", "2n", 0.2564, 0.5, 0.2697]], "relaxed_in": "r²SCAN", "starting_structure": "a calculated one from the Alexandria database"}, "values": {"sites": {"Ca1": {"Vzz_1e21_V_per_m2": -0.5, "asymmetry": 0.56, "isotope": "43Ca", "quadrupole_coupling_size_MHz": 0.497, "highest_NQR_line_MHz": 0.103}, "Ca2": {"Vzz_1e21_V_per_m2": -0.46, "asymmetry": 0.17, "isotope": "43Ca", "quadrupole_coupling_size_MHz": 0.456, "highest_NQR_line_MHz": 0.097}, "Mg": {"Vzz_1e21_V_per_m2": 0.23, "asymmetry": 0.65, "isotope": "25Mg", "quadrupole_coupling_size_MHz": 1.1, "highest_NQR_line_MHz": 0.308}, "Sc": {"Vzz_1e21_V_per_m2": 0.63, "asymmetry": 0.54, "Vzz_axis": "at 22° to its shortest bond (to S)", "isotope": "45Sc", "quadrupole_coupling_size_MHz": 3.36, "highest_NQR_line_MHz": 0.699}, "S1": {"Vzz_1e21_V_per_m2": -0.51, "asymmetry": 0.59, "isotope": "33S", "quadrupole_coupling_size_MHz": 0.85, "highest_NQR_line_MHz": 0.449}, "S2": {"Vzz_1e21_V_per_m2": 0.55, "asymmetry": 0.54, "isotope": "33S", "quadrupole_coupling_size_MHz": 0.929, "highest_NQR_line_MHz": 0.486}}}, "ground_state": {"method": "r²SCAN", "program": "dft", "energy_above_hull_meV_per_atom": 59, "magnetic_order": "none"}, "notes_on_the_results": {"notes": ["At Sc, a coarser mesh of k-points changes the gradient by 9%.", "At Ca1, Ca2, Mg, S1 and S2, a coarser mesh of k-points may change the gradient by up to a quarter, or by 0.04 × 10²¹ V/m² where it is small."]}, "run_times": {"this_property": ["r²SCAN single point with electric field gradients, 2 runs (8 atoms): 11 s (1,170 k-points) and 21 s (2,376 k-points) on 16 vCPUs (AMD EPYC)."]}}